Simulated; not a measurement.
{"material": "amorphous In₀.₆Pr₀.₄O₁.₅ on 4H-SiC", "family": "amorphous insulators on GaN and silicon carbide", "design": {"channel": "4H-SiC", "host": "In", "guest": "Pr", "share": 0.4, "nitrogen": 0}, "what": "one cell of amorphous In₀.₆Pr₀.₄O₁.₅", "formula": "In25Pr17O63", "method": "Quenched from the melt with the learned potential PET-MAD, which also gave the vibrations, and relaxed with its cell in r²SCAN (our DFT code). The gap with vibrations is from one snapshot, so its difference from the gap at rest is noisy. A gap is at Γ. It passes over one filled level for every 20 anions, and up to as many empty ones that are spread over fewer than ten atoms. The optical permittivity is from r²SCAN in VASP.", "check_against_measurements": {"summary": "Barriers for holes were compared with 18 photoemission values from three groups, mostly of simple oxides on GaN. A change of insulator within one group's values was 0.63 eV off, against 1.03 eV for predicting no change, but among the metal oxides alone it was hardly better than predicting no change. Barriers for electrons failed the same check (1.6 eV off, no better than no change), and oxynitrides, the interface's own dipole and the other properties are unchecked.", "properties": {"barrier for holes": {"bar": "missed, with an error in a change of 0.63 eV, where 0.5 was allowed and predicting no change gives 1.03", "least_change_taken_as_resolved": "0.65 eV"}}, "failed": {"barrier for electrons": "an error in a change of 1.63 eV, against a bar of 0.50 and 1.60 for predicting no change"}}, "known_limit": "Against 12 measured cases on GaN and SiC, ten of this method's conduction edges were within about 0.8 eV, as often high as low. MgO's was about 3 eV too low, and that of an oxide of Al and Ti 1.5 eV too high. So a change in the barrier for electrons between insulators was no better than predicting none. Where our DFT code holds a lanthanide's 4f shell in the core, it uses pslibrary's PAW files with an added f projector. That projector was set by agreement with VASP, so a repeat in VASP isn't wholly independent.", "caveats": ["The learned potential treated Pr as La. DFT has Pr with its 4f shell in the core, so the edges leave out any 4f levels.", "By our own rule, a cell is partly crystallised if its cations' strongest Bragg peak is over half a perfect crystal's. Glassy ones have 0.15 to 0.4 of it, and some lie between.", "The hybrid's gaps of these glasses can miss those of real films by about 2 eV either way. Silica's is 9.9 eV against a measured 8.9 (Afanas'ev and Stesmans, 2000), and MgO's barriers on GaN are 2.3 eV for holes and 0.1 for electrons, against a measured 1.2 and 2.8 (Supardan and colleagues, 2019)."], "quench_ps": 14.4, "partly_crystallised": false, "density_g_cm3": 6.682, "optical_permittivity_zz": 4.309, "gap_ev": {"r2scan": 2.249, "hse06": 3.171, "dielectric_dependent_pbe0": 3.741, "dielectric_dependent_pbe0_with_vibrations": 3.723}, "cations": {"In": {"anions_around": 5.12, "median_bond_angstrom": 2.144}, "Pr": {"anions_around": 7.118, "median_bond_angstrom": 2.476}}, "largest_force_left_ev_angstrom": 0.034, "structure_from_learned_potential": {"lattice_angstrom": [[11.631, 0.0, 0.0], [0.0, 11.631, 0.0], [0.0, 0.0, 11.631]], "sites_fractional": [["In", 0.0926, 0.4459, 0.4971], ["O", 0.7043, 0.5062, 0.647], ["In", 0.2789, 0.9148, 0.2687], ["Pr", 0.0236, 0.3855, 0.025], ["In", 0.2004, 0.7787, 0.5348], ["Pr", 0.5142, 0.1824, 0.3123], ["O", 0.8234, 0.7613, 0.0828], ["In", 0.2821, 0.8554, 0.9981], ["Pr", 0.2535, 0.3237, 0.7753], ["O", 0.4109, 0.3812, 0.9084], ["Pr", 0.1295, 0.6444, 0.2615], ["O", 0.3088, 0.5373, 0.2375], ["O", 0.859, 0.2956, 0.6798], ["O", 0.9167, 0.0636, 0.5265], ["O", 0.7473, 0.2764, 0.3082], ["O", 0.2694, 0.4077, 0.4665], ["O", 0.4309, 0.4039, 0.6746], ["In", 0.4592, 0.9613, 0.5038], ["O", 0.5031, 0.8537, 0.6375], ["O", 0.1477, 0.0123, 0.3474], ["Pr", 0.6681, 0.727, 0.6261], ["In", 0.382, 0.5183, 0.5456], ["O", 0.9677, 0.7642, 0.3005], ["In", 0.8733, 0.6096, 0.9932], ["In", 0.2431, 0.1199, 0.459], ["O", 0.1814, 0.1865, 0.9164], ["Pr", 0.9525, 0.8805, 0.7071], ["O", 0.4062, 0.1559, 0.7665], ["O", 0.8991, 0.2279, 0.9457], ["O", 0.5891, 0.3152, 0.488], ["O", 0.6185, 0.7996, 0.2465], ["O", 0.0991, 0.6265, 0.4721], ["Pr", 0.5786, 0.4751, 0.8088], ["O", 0.6527, 0.3226, 0.9275], ["In", 0.8845, 0.4828, 0.6905], ["O", 0.8404, 0.5279, 0.4196], ["Pr", 0.2314, 0.0177, 0.7548], ["In", 0.4968, 0.24, 0.6309], ["In", 0.9302, 0.6913, 0.479], ["O", 0.9537, 0.279, 0.1757], ["O", 0.1772, 0.4576, 0.8897], ["O", 0.5218, 0.6681, 0.8019], ["In", 0.5507, 0.7019, 0.9827], ["In", 0.245, 0.3746, 0.2856], ["O", 0.419, 0.1427, 0.5027], ["In", 0.7728, 0.2379, 0.8252], ["O", 0.8427, 0.5018, 0.1505], ["O", 0.9215, 0.491, 0.8672], ["In", 0.3671, 0.7513, 0.755], ["O", 0.078, 0.4487, 0.3101], ["O", 0.6321, 0.0363, 0.467], ["O", 0.8584, 0.985, 0.2749], ["O", 0.9404, 0.7585, 0.8827], ["Pr", 0.7815, 0.6766, 0.2582], ["In", 0.2127, 0.1539, 0.1144], ["O", 0.9687, 0.3086, 0.4717], ["O", 0.1304, 0.9311, 0.9263], ["O", 0.2901, 0.2014, 0.2982], ["Pr", 0.3117, 0.511, 0.0298], ["Pr", 0.0036, 0.867, 0.0898], ["Pr", 0.829, 0.1369, 0.1406], ["O", 0.8697, 0.9939, 0.9809], ["O", 0.0255, 0.8444, 0.5229], ["O", 0.1879, 0.8119, 0.1509], ["In", 0.6623, 0.4789, 0.4614], ["In", 0.5241, 0.9534, 0.1121], ["O", 0.5272, 0.6038, 0.4933], ["O", 0.625, 0.5358, 0.2915], ["O", 0.2139, 0.3355, 0.1107], ["O", 0.0669, 0.4513, 0.6722], ["O", 0.2823, 0.6875, 0.9102], ["In", 0.985, 0.9567, 0.3926], ["O", 0.4303, 0.7982, 0.096], ["In", 0.6965, 0.9297, 0.3396], ["In", 0.4886, 0.2372, 0.9719], ["O", 0.6929, 0.5853, 0.9531], ["In", 0.9023, 0.3847, 0.3078], ["O", 0.1813, 0.1925, 0.6112], ["In", 0.0034, 0.1981, 0.6169], ["O", 0.2801, 0.9542, 0.5521], ["O", 0.5039, 0.2893, 0.1445], ["O", 0.2946, 0.6452, 0.6321], ["Pr", 0.7627, 0.194, 0.5011], ["O", 0.4385, 0.9698, 0.326], ["O", 0.1609, 0.814, 0.7139], ["Pr", 0.6498, 0.432, 0.1218], ["O", 0.8926, 0.6666, 0.6536], ["O", 0.0175, 0.0693, 0.7494], ["O", 0.6361, 0.0526, 0.209], ["O", 0.0553, 0.6002, 0.0539], ["Pr", 0.1, 0.6283, 0.8181], ["O", 0.3781, 0.9069, 0.8457], ["O", 0.6129, 0.8664, 0.9648], ["In", 0.0237, 0.0912, 0.9288], ["O", 0.286, 0.7601, 0.372], ["O", 0.6533, 0.1681, 0.7061], ["In", 0.784, 0.8486, 0.9256], ["O", 0.7634, 0.784, 0.4535], ["O", 0.5504, 0.078, 0.976], ["O", 0.329, 0.0135, 0.1115], ["Pr", 0.4639, 0.6688, 0.2782], ["O", 0.4992, 0.5673, 0.0867], ["O", 0.0521, 0.0722, 0.1107], ["Pr", 0.5611, 0.9924, 0.7961], ["O", 0.7424, 0.8752, 0.7493]]}, "structure_after_r2scan": {"lattice_angstrom": [[11.706, -0.101, 0.008], [-0.101, 11.556, 0.234], [0.008, 0.234, 11.532]], "sites_fractional": [["In", 0.0887, 0.4394, 0.4941], ["O", 0.7001, 0.5129, 0.6499], ["In", 0.2822, 0.9172, 0.2685], ["Pr", 0.034, 0.3741, 0.0028], ["In", 0.1967, 0.7793, 0.5356], ["Pr", 0.5273, 0.1805, 0.3143], ["O", 0.8221, 0.7558, 0.0802], ["In", 0.2831, 0.8629, 0.003], ["Pr", 0.2545, 0.3276, 0.7706], ["O", 0.4106, 0.3811, 0.9095], ["Pr", 0.1339, 0.6417, 0.2619], ["O", 0.3077, 0.5398, 0.2321], ["O", 0.8445, 0.2978, 0.6777], ["O", 0.9167, 0.0628, 0.5392], ["O", 0.7445, 0.2677, 0.3022], ["O", 0.268, 0.413, 0.4704], ["O", 0.4339, 0.4071, 0.6711], ["In", 0.4642, 0.9576, 0.5027], ["O", 0.5069, 0.85, 0.6406], ["O", 0.1573, 0.0238, 0.3453], ["Pr", 0.67, 0.7266, 0.6284], ["In", 0.3767, 0.5289, 0.5472], ["O", 0.9618, 0.7388, 0.2875], ["In", 0.8731, 0.6044, 0.9964], ["In", 0.254, 0.1225, 0.4631], ["O", 0.1642, 0.205, 0.916], ["Pr", 0.9476, 0.8847, 0.6894], ["O", 0.4027, 0.1603, 0.7741], ["O", 0.8971, 0.2254, 0.9411], ["O", 0.5941, 0.3137, 0.489], ["O", 0.6199, 0.8049, 0.2409], ["O", 0.0983, 0.6218, 0.4769], ["Pr", 0.5765, 0.4732, 0.8102], ["O", 0.6508, 0.3196, 0.9285], ["In", 0.8844, 0.4812, 0.6909], ["O", 0.8359, 0.5244, 0.4196], ["Pr", 0.2267, 0.0166, 0.7522], ["In", 0.4964, 0.2414, 0.6331], ["In", 0.9311, 0.6896, 0.4704], ["O", 0.9555, 0.2875, 0.1697], ["O", 0.182, 0.4673, 0.8776], ["O", 0.523, 0.666, 0.8046], ["In", 0.5546, 0.7008, 0.9833], ["In", 0.2465, 0.3756, 0.2876], ["O", 0.4284, 0.1386, 0.5067], ["In", 0.7647, 0.2317, 0.8277], ["O", 0.8319, 0.5024, 0.156], ["O", 0.9273, 0.4969, 0.8646], ["In", 0.373, 0.7522, 0.757], ["O", 0.0793, 0.4454, 0.3109], ["O", 0.6386, 0.035, 0.4639], ["O", 0.8718, 0.9762, 0.2721], ["O", 0.9383, 0.7632, 0.878], ["Pr", 0.7728, 0.6714, 0.2575], ["In", 0.2078, 0.156, 0.1227], ["O", 0.9595, 0.299, 0.465], ["O", 0.1333, 0.9354, 0.9293], ["O", 0.3025, 0.2077, 0.3026], ["Pr", 0.3119, 0.5091, 0.0256], ["Pr", 0.994, 0.8695, 0.1103], ["Pr", 0.8348, 0.139, 0.1395], ["O", 0.8677, 0.9937, 0.9888], ["O", 0.0256, 0.8462, 0.5049], ["O", 0.1823, 0.8166, 0.1552], ["In", 0.6573, 0.4833, 0.4668], ["In", 0.5399, 0.9469, 0.117], ["O", 0.5243, 0.6127, 0.4905], ["O", 0.6165, 0.5323, 0.2933], ["O", 0.2128, 0.3376, 0.1118], ["O", 0.059, 0.4001, 0.6681], ["O", 0.2851, 0.6941, 0.9176], ["In", 0.9932, 0.9892, 0.3984], ["O", 0.4296, 0.8023, 0.1004], ["In", 0.7058, 0.928, 0.3414], ["In", 0.4837, 0.2299, 0.971], ["O", 0.6916, 0.5786, 0.9552], ["In", 0.8991, 0.3868, 0.3003], ["O", 0.1837, 0.1863, 0.6132], ["In", 0.0047, 0.2123, 0.6279], ["O", 0.2852, 0.9499, 0.5548], ["O", 0.5039, 0.2841, 0.1419], ["O", 0.291, 0.65, 0.6392], ["Pr", 0.7648, 0.1964, 0.5044], ["O", 0.4428, 0.9722, 0.3241], ["O", 0.1453, 0.8201, 0.7109], ["Pr", 0.6437, 0.431, 0.1205], ["O", 0.8959, 0.6634, 0.6484], ["O", 0.0162, 0.0675, 0.7498], ["O", 0.6483, 0.054, 0.2089], ["O", 0.0588, 0.5946, 0.0498], ["Pr", 0.1006, 0.6493, 0.8383], ["O", 0.3761, 0.9086, 0.8411], ["O", 0.618, 0.8646, 0.9623], ["In", 0.0219, 0.0861, 0.9294], ["O", 0.2871, 0.7574, 0.3726], ["O", 0.649, 0.1611, 0.7077], ["In", 0.7891, 0.8507, 0.9225], ["O", 0.7624, 0.7797, 0.4512], ["O", 0.5519, 0.073, 0.9759], ["O", 0.3232, 0.0216, 0.1099], ["Pr", 0.4622, 0.6673, 0.2763], ["O", 0.497, 0.5679, 0.089], ["O", 0.0465, 0.0741, 0.1157], ["Pr", 0.5602, 0.9884, 0.7966], ["O", 0.7429, 0.8769, 0.7446]]}, "run_times": ["r²SCAN and HSE06 on the channel's crystal in our DFT code (8 atoms): 8 s on 16 vCPUs (Intel Xeon).", "melt, quench and vibrations of the glass with PET-MAD, 6 runs (105 atoms): 1,706 to 2,085 s each on 4 vCPUs (AMD EPYC).", "r²SCAN relaxation of the glass in our DFT code, 6 runs (105 atoms): 216 to 1,090 s each on 16 vCPUs (AMD EPYC, Intel Xeon).", "levels of the glass in our DFT code, once with HSE06 and twice with dielectric-dependent PBE0, 6 runs (105 atoms): 277 to 607 s each on 16 vCPUs (AMD EPYC, Intel Xeon).", "melt and quench of the insulator on the channel with PET-MAD, 10 runs (280 atoms): 683 to 3,486 s each on 16 vCPUs (AMD EPYC, Intel Xeon).", "r²SCAN relaxation of the stack in our DFT code, 10 runs (376 atoms): 367 to 874 s each on 16 vCPUs (AMD EPYC, Intel Xeon)."]}